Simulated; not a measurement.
{"formula": "Rh4CuGa5", "space_group": "P4/mmm", "property": "electric field gradients and quadrupole couplings", "method": {"name": "r²SCAN", "program": "dft", "known_error": "In our tests on 74 crystals, 83 quadrupole couplings of various elements lay typically 10% from the measured ones, and within 25% four times in five, though small ones can be far off."}, "notes": ["The gradients are for atoms at rest. Vzz is the tensor's principal value of largest size. A coupling is the size of eQVzz/h, for the isotope's tabulated quadrupole moment Q (Stone, IAEA, INDC(NDS)-0833, 2021). A site's number counts its element's sites in the structure's order."], "caution": "Some of these results are doubtful; see the notes after them.", "structure": {"cell": {"a": 2.998, "c": 14.982}, "sites": [["Rh", "2g", 0, 0, 0.1975], ["Rh", "2g", 0, 0, 0.3997], ["Cu", "1a", 0, 0, 0], ["Ga", "1d", 0.5, 0.5, 0.5], ["Ga", "2h", 0.5, 0.5, 0.0965], ["Ga", "2h", 0.5, 0.5, 0.2979]], "relaxed_in": "r²SCAN", "starting_structure": "a calculated one from the Alexandria database"}, "values": {"sites": {"Rh1": {"Vzz_1e21_V_per_m2": 0.49, "asymmetry": 0.0}, "Rh2": {"Vzz_1e21_V_per_m2": -0.32, "asymmetry": 0.0}, "Cu": {"Vzz_1e21_V_per_m2": -1.07, "asymmetry": 0.0, "Vzz_axis": "along c", "isotope": "63Cu", "quadrupole_coupling_size_MHz": 5.68, "highest_NQR_line_MHz": 2.84}, "Ga1": {"Vzz_1e21_V_per_m2": -0.12, "asymmetry": 0.0, "isotope": "69Ga", "quadrupole_coupling_size_MHz": 0.508, "highest_NQR_line_MHz": 0.254}, "Ga2": {"Vzz_1e21_V_per_m2": -1.4, "asymmetry": 0.0, "isotope": "69Ga", "quadrupole_coupling_size_MHz": 5.78, "highest_NQR_line_MHz": 2.89}, "Ga3": {"Vzz_1e21_V_per_m2": -0.28, "asymmetry": 0.0, "isotope": "69Ga", "quadrupole_coupling_size_MHz": 1.15, "highest_NQR_line_MHz": 0.574}}}, "ground_state": {"method": "r²SCAN", "program": "dft", "energy_above_hull_meV_per_atom": 40, "magnetic_order": "none"}, "notes_on_the_results": {"notes": ["At Cu, a coarser mesh of k-points changes the gradient by 9%.", "By Löwdin's projections, Cu's d orbitals hold 9.72 electrons, and dxy + dx²−y² − (dxz + dyz)/2 − dz² is −0.01, with z along the axis of Vzz. These counts move charge from anions to cations, so they compare only between sites with like neighbours, and to about 0.03 electron. A positive imbalance makes Vzz more positive, but uneven p orbitals, which aren't counted, often outweigh it.", "At Rh1, Rh2, Ga1, Ga2 and Ga3, a coarser mesh of k-points may change the gradient by up to a quarter, or by 0.04 × 10²¹ V/m² where it is small."]}, "run_times": {"this_property": ["r²SCAN single point with electric field gradients (10 atoms, 2,888 k-points): 19 s on 16 vCPUs (AMD EPYC).", "r²SCAN single point with electric field gradients (10 atoms, 1,350 k-points): 34 s on 4 vCPUs (AMD EPYC).", "r²SCAN single point (10 atoms, 676 k-points): 28 s on 4 vCPUs (AMD EPYC).", "Together these used 9.2 vCPU-minutes."]}}